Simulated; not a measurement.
{"formula": "YScIn2", "space_group": "Pmmm", "property": "magnetic ordering temperature, exchange couplings and magnons", "method": {"name": "r²SCAN linear response, with a classical Monte Carlo", "program": "The DFT code and UppASD 6.0.2"}, "notes": ["The spins are turned slightly, with all the electrons free to relax, and the energy is mapped on E = −Σ J e·e over pairs of unit vectors, so a positive J favours parallel spins.", "The Curie–Weiss temperature is much rougher than an ordering temperature, and can have the wrong sign where couplings compete.", "A coupling's neighbours are the number of such pairs that an atom of its first site has, on average.", "The remaining notes are on the crystal's structure and ground state.", "r²SCAN can give a metal moments that are too large, or that the real one lacks, and can choose the wrong order."], "caution": "Some of these results are doubtful; see the notes after them.", "structure": {"cell": {"a": 3.314, "b": 4.334, "c": 6.776}, "sites": [["Y", "1a", 0, 0, 0], ["Sc", "1c", 0, 0, 0.5], ["In", "2t", 0.5, 0.5, 0.2692]], "relaxed_in": "r²SCAN", "starting_structure": "a calculated one from the Alexandria database"}, "values": {"neel_temperature_K": 164, "mean_field_temperature_K": 260, "curie_weiss_temperature_K": 195, "model_keeps_the_order": true, "magnon_bandwidth_meV": 674, "fastest_magnon_speed_km_per_s": 44, "slowest_magnon_speed_km_per_s": 24, "mean_spins_with_what_they_induce_μB": {"Y": 0.41, "Sc": 0.4}, "chief_couplings": [{"pair": "Y–Y", "distance_Å": 3.31, "neighbours": 2, "spins": "parallel", "J_meV": 24.6}, {"pair": "Y–Y", "distance_Å": 4.33, "neighbours": 2, "spins": "opposed", "J_meV": 3.2}, {"pair": "Sc–Sc", "distance_Å": 3.31, "neighbours": 2, "spins": "parallel", "J_meV": 11.5}, {"pair": "Y–Sc", "distance_Å": 3.39, "neighbours": 2, "spins": "parallel", "J_meV": 10.7}, {"pair": "Y–Sc", "distance_Å": 4.74, "neighbours": 4, "spins": "parallel", "J_meV": -2.5}, {"pair": "Y–Sc", "distance_Å": 5.5, "neighbours": 4, "spins": "opposed", "J_meV": -1.4}, {"pair": "Y–Sc", "distance_Å": 6.42, "neighbours": 8, "spins": "opposed", "J_meV": -1.1}]}, "ground_state": {"method": "r²SCAN", "program": "dft", "energy_above_hull_meV_per_atom": 15, "magnetic_order": "antiferromagnetic"}, "notes_on_the_results": {"notes": ["In this calculation it is a metal.", "All of one atom's couplings add up to: Y +76.3, Sc +52.5 meV. In such a sum each counts as positive where it favours this order. The model fades them out between 12 and 24 Å, and each sum is of the faded ones, though the chief couplings are given whole. In the model, parallel spins lie 7.1 meV per spin above this order, with the structure held.", "In the model this order is stable against every small turn, so no spiral, canting or other order lies lower.", "Moments this small change their size as they turn, which the model leaves out, so the temperatures may be wrong by a factor of two or more. Couplings that oppose this order cancel 34% of those that favour it. The Monte Carlo's figure is sensitive to errors in that share.", "The magnons are from linear spin-wave theory without anisotropy. The higher magnons would be broadened by the electrons' spin flips. The model holds these small moments at a fixed size, so its magnons may be far off.", "The response is on a k-mesh of 540 points, with a smearing of 0.1 eV.", "A metal's distant couplings converge slowly. In our test on 142 metals of up to 16 atoms, by the force theorem, a k-mesh 1.5 times as fine, with the couplings faded out by 36 Å, changed the mean-field temperature by a median 1%. It changed those stiffnesses and magnon speeds that we would give as values by a median 3%, and one in ten by over 14%, and it reversed the order's stability against small turns in 9 of the metals.", "The remaining notes are on the crystal's structure and ground state.", "Learned potentials relaxed some other structures of this formula and put them higher, and DFT didn't calculate them, so one may still be lower."]}, "run_times": {"this_property": ["r²SCAN single point (8 atoms, 72 k-points, spin-polarised, light settings): 9 s on 4 vCPUs (AMD EPYC).", "r²SCAN single point with exchange couplings (8 atoms, 540 k-points, spin-polarised): 12 min on 16 vCPUs (Intel Xeon).", "UppASD, classical Heisenberg Monte Carlo temperature scan with the model's ground state and spin waves (4 spins and 2,348 couplings per cell, supercells of some thousands of spins): 4.0 min on 4 vCPUs (AMD EPYC).", "Together these used 3.4 vCPU-hours."]}}